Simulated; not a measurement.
{"formula": "Sr2FeF6", "space_group": "P2_1/c", "property": "effective masses", "method": {"name": "r²SCAN+U without spin–orbit coupling or phonons, as the bare bands' conductivity masses, averaged over each edge's carriers at 300 K", "program": "The DFT code and BoltzTraP2 26.3.1"}, "notes": ["A carrier's mass is the harmonic mean over directions.", "The distance to the next band is the least at one k-point, among the states within 0.1 eV of the edge.", "A density-of-states mass is that of one band with both spins which would hold as many carriers.", "The moments are held in their order, which a real crystal may have lost at 300 K. Another order, even of nearly the same energy, can halve or double a heavy mass.", "Values are capped at 50 mₑ. A heavier mass is only rough, and the interpolation's noise can make it far too light.", "These masses can depend strongly on the U, and with the same U two codes differed by a quarter in one of our tests. Real carriers in such a crystal may hop as small polarons, which are left out.", "Coordinates of k are in the reciprocal axes of the conventional cell.", "The remaining notes are on the crystal's structure and ground state.", "In our tests on five chlorides and bromides, the gap in r²SCAN with a U was up to 1.5 eV too narrow. We have tested no fluoride, whose gap may be several eV too narrow.", "r²SCAN+U can choose the wrong magnetic order, or give one to a crystal that really has none."], "caution": "Some of these results are doubtful; see the notes after them.", "values": {"electron_mass_mₑ": "over 50", "electron_masses_by_direction_mₑ": {"along b": "over 50", "at 9° from a": "over 50", "at 9° from the normal to the ab plane": "over 50"}, "electron_density_of_states_mass_mₑ": 27, "effective_density_of_conduction_states_at_300_K_per_cm3": 3.5e+21, "conduction_bottom_at": "near k = (0, 0.42, 0)", "distance_to_the_next_conduction_band_of_its_spin_eV": 0.0, "distance_to_the_conduction_bottom_of_the_other_spin_eV": 0.26, "hole_mass_mₑ": "over 50", "hole_masses_by_direction_mₑ": {"along b": "over 50", "along a": "over 50", "normal to the ab plane": "over 50"}, "hole_density_of_states_mass_mₑ": 26, "effective_density_of_valence_states_at_300_K_per_cm3": 3.3e+21, "valence_top_at": "near k = (0, 0.42, 0)", "distance_to_the_next_valence_band_of_its_spin_eV": 0.0, "distance_to_the_valence_top_of_the_other_spin_eV": 1.53}, "structure": {"cell": {"a": 5.436, "b": 6.588, "c": 9.025, "beta": 123.25}, "sites": [["Sr", "4e", 0.2843, 0.1063, 0.7405], ["Fe", "2a", 0, 0, 0], ["F", "4e", 0.1201, 0.0453, 0.2475], ["F", "4e", 0.2008, 0.7077, 0.0641], ["F", "4e", 0.3727, 0.1516, 0.0519]], "relaxed_in": "r²SCAN+U (U = 2.5 eV on Fe)", "starting_structure": "a calculated one from the Alexandria database"}, "ground_state": {"method": "r²SCAN+U", "program": "dft", "energy_above_hull_meV_per_atom": 66, "magnetic_order": "ferromagnetic", "kind_of_order_is_decided_in_this_method": false}, "notes_on_the_results": {"notes": ["Electrons, whose edge lies at a point near k = (0, 0.42, 0): 93 mₑ along b, 110 at 9° from a and 400 at 9° from the normal to the ab plane, with a harmonic mean of 130. Their density-of-states mass, that of one band with both spins which would hold as many carriers as all their valleys do, is 26.8 mₑ. At the edge's own wavevector, the next band of its spin lies 0.02 eV higher. Among the states within 0.1 eV of the edge, that vertical distance falls to zero. The other spin's edge lies about 0.26 eV higher.", "Holes, whose edge lies at a point near k = (0, 0.42, 0): 64 mₑ along b, 98 along a and 3200 normal to the ab plane, with a harmonic mean of 120. Their density-of-states mass, that of one band with both spins which would hold as many carriers as all their valleys do, is 25.7 mₑ. Two bands of one spin meet at the edge, to within 5 meV. The other spin's edge lies about 1.53 eV lower.", "HSE06 puts the conduction bottom at zone-boundary point k = (0, 0.5, 0.5), so the electrons' masses may differ from these.", "HSE06 puts the valence top at zone-boundary point k = (0, 0.5, 0.5), so the holes' masses may differ from these.", "The remaining notes are on the crystal's structure and ground state.", "The magnetic order is undecided, since the lowest states are too close to rank with confidence."], "on_the_method": {"known_error": "We have no test on magnets or on bands as narrow as its electrons' and holes', whose masses depend strongly on the functional and the U, and whose real carriers often hop as small polarons."}}, "run_times": {"this_property": ["r²SCAN+U single point with band energies, 6 runs (18 atoms, 144 k-points, spin-polarised): from 18 s (bands at 5 k-points) to 56 s (bands at 320 k-points) on 16 vCPUs (AMD EPYC), summing to 3.5 min.", "BoltzTraP2, band interpolation and Boltzmann transport (18 atoms, 8 bands, 111 irreducible k-points): 4 s on 4 vCPUs (AMD EPYC).", "Together these used 57 vCPU-minutes."]}}